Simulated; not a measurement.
{"formula": "Cu3PSe4", "space_group": "I-42m", "property": "point defect", "of": {"defect": "Br on Se's site"}, "method": {"name": "r²SCAN supercell at one k-point, searched from several starting structures in PBEsol, corrected for its size, and set against HSE06's band edges", "program": "VASP 6.6.1, with our DFT code for the band edges and the permittivity, and pydefect 0.10.1 for the correction"}, "notes": ["Br₂ is taken as no richer than at 1000 K and 1 bar, and all else is at 0 K.", "The remaining notes are on the crystal's structure and ground state.", "r²SCAN puts Cu's and Ag's filled d levels too high, so such a compound's gap is typically 0.6 to 1.1 eV too narrow, and can close."], "caution": "Some of these results are doubtful; see the notes after them.", "structure": {"cell": {"a": 5.497, "c": 10.826}, "sites": [["Cu", "2a", 0, 0, 0], ["Cu", "4d", 0, 0.5, 0.25], ["P", "2b", 0, 0, 0.5], ["Se", "8i", 0.239, 0.239, 0.3767]], "relaxed_in": "r²SCAN", "starting_structure": "a calculated one from the Open Quantum Materials Database"}, "values": {"host_band_gap_eV": 0.95, "stable_charges": [0, -1], "further_charges_may_be_stable": true, "transition_levels": [{"charges": "0/-1", "above_valence_band_eV": 0.06, "below_conduction_band_eV": 0.89, "kind": "probably a shallow acceptor"}], "formation_energy_with_fermi_level_at_valence_band_top_eV": {"0": 1.82, "-1": 1.88}, "formation_energy_with_fermi_level_in_mid_gap_eV": 1.4, "growth_for_these_energies": {"favours_the_defect": "most", "chemical_potentials_from_elements_at_0_K_eV": {"Br": -1.08, "Se": -0.25}, "in_equilibrium_with": ["Br₂ gas at 1000 K and 1 bar", "solid CuSe from our own calculations", "solid Cu₄P₃Se₄ from OQMD"]}, "unpaired_electrons": {"0": 1, "-1": 0}}, "ground_state": {"method": "r²SCAN", "program": "our DFT code", "energy_above_hull_meV_per_atom": 0, "magnetic_order": "none"}, "notes_on_the_results": {"notes": ["Charges from +1 to −1 were calculated, in a supercell of 48 atoms whose images lie 10.2 Å apart. There, at one mean-value k-point, away from Γ, VASP relaxed twelve defect structures with PBEsol, and then, with r²SCAN, the best at each charge that the defect held. A relaxation stops, often at its first step in the second functional, once it is predicted to gain under 4 meV more in the first or 8 meV in the second, and that gain is counted. One that runs out of steps may have up to 50 meV left. The size correction (after Kumagai and Oba) uses a static permittivity of 14.1 to 14.2 by axis, from our DFT code's perturbation theory with r²SCAN. That functional gives this crystal a direct gap of only 0.28 eV, so the permittivity is a rough one, from a coarse k-mesh that avoids the points of high symmetry.", "Aligned by the mean electrostatic potential, HSE06's valence-band top lies 0.54 eV below r²SCAN's, and its conduction-band bottom 0.13 eV above r²SCAN's, whose gap is 0.27 eV with the supercell's settings. Unless it is said below, a deep level stays put while those edges move, so its depth changes by that edge's shift.", "At a charge of 0 the hole has a wide orbital made of the band's own states, so that hole's energy is counted from the valence-band top, and moves with it from r²SCAN to HSE06.", "At a charge of 0, with one unpaired electron and 58% of the atoms' spin on one P, three Se, one Br and three Cu, it has 3 Cu at 2.45 Å, where Se had 1 P at 2.29 Å and 3 Cu at 2.38 to 2.43 Å (of which 1 P is now 3.06 Å away), and lies 0.6 Å off the site. At a charge of −1, it has 3 Cu at 2.45 Å, where Se had 1 P at 2.29 Å and 3 Cu at 2.38 to 2.43 Å (of which 1 P is now 3.82 Å away), and one P atom has moved 1.5 Å away from the defect's site.", "The charge +1 would be stable if its energy weren't taken to move with the valence-band top from r²SCAN to HSE06. In our runs HSE06 gave about two thirds of such defects a positive charge, so any level near that band may be wrong, and +1 may be stable.", "With the Fermi level at the valence-band top, the formation energy is 1.95 eV at a charge of +1. By these runs that charge is never stable, and in a larger cell the defect may not keep it.", "The level (0/−1) is probably shallow, since nearly all of its depth is the correction for the cell's size. Only the nearest neighbours are listed, so longer bonds may be left out.", "Another form of this crystal is 4 meV per atom lower, so this one may be unstable to a distortion that this supercell can't hold."], "on_the_method": {"known_error": "Twenty donors' levels were 0.15 eV from measured ones on average, but the seven deeper than 0.1 eV were 0.4 off and the worst 1.4; formation energies were 0.5 eV off for Schottky and Frenkel pairs, nearly all in halides, and a like calculation of neutral oxygen vacancies was 0.8 eV off."}}, "run_times": {"this_property": ["Our DFT code, r²SCAN single point (8 atoms, 75 k-points): 7 s on 4 vCPUs (AMD EPYC).", "Our DFT code, HSE06 single point with band energies (8 atoms, 5×5×5 k-mesh, bands at 3 k-points): 78 s on 16 vCPUs (AMD EPYC).", "Our DFT code, HSE06 single point (8 atoms, 5×5×5 k-mesh): 36 s on 16 vCPUs (AMD EPYC).", "Our DFT code, r²SCAN single point with band energies (8 atoms, 147 k-points, bands at 4 k-points): 11 s on 4 vCPUs (AMD EPYC).", "Our DFT code, r²SCAN DFPT permittivity and Born charges with their ground state (8 atoms, 75 k-points): 13 min on 4 vCPUs (AMD EPYC).", "Our DFT code, r²SCAN DFPT Γ-point phonons with their ground state (8 atoms, 75 k-points): 15 min on 16 vCPUs (AMD EPYC).", "pydefect, finite-size charge corrections, 11 runs: 2 s each on 4 vCPUs (Intel Xeon), summing to 22 s.", "Its runs, timed or not, include those on the perfect crystal, and any on an element, but not those behind its hull of competing phases."]}}